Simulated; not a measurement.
{"formula": "HfRhAs", "space_group": "F-43m", "property": "Pockels effect", "method": {"name": "r²SCAN perturbation theory for χ⁽²⁾, the Raman tensors, the Born charges and the vibrations at Γ, in a clamped cell at 0 K and at low optical frequency", "program": "The DFT code, with our own scripts for combining those by Veithen, Gonze and Ghosez's formula", "known_error": "The error of these figures isn't known, since our tests against measurement counted no such run."}, "notes": ["A direction in square brackets is a lattice vector's.", "The values leave out spin–orbit coupling."], "values": {"largest_r_pm_per_V": null, "largest_n3r_pm_per_V": null, "largest_n3r_over_the_permittivity_along_the_field_pm_per_V": null}, "structure": {"cell": {"a": 6.045}, "sites": [["Hf", "4a", 0, 0, 0], ["Rh", "4c", 0.25, 0.25, 0.25], ["As", "4b", 0.5, 0.5, 0.5]], "relaxed_in": "r²SCAN", "starting_structure": "a calculated one from the Alexandria database"}, "ground_state": {"method": "r²SCAN", "program": "dft", "energy_above_hull_meV_per_atom": 0, "magnetic_order": "none"}, "notes_on_the_results": {"notes": ["This run failed a check, so its figures are only in these notes, as calculated, and aren't given as values. In r²SCAN the least direct gap is only 0.70 eV, just under our limit of 0.7 eV, below which a response of third order depends strongly on the gap, and may not be converged.", "The electrons' response keeps r²SCAN's own gap, which is about 0.7 eV on its k-mesh, though a mesh can miss the band edges. The cell is clamped, as above its acoustic resonances, so the part that a piezoelectric strain adds is left out.", "r in pm/V, with its electrons' and its ions' parts in brackets, and x, y and z along a, b and c: r₄₁ = +7.33 (+8.86, −1.53), and symmetry gives the rest.", "The largest coefficient for any polarisation of the light and direction of the field is 8.46 pm/V, for light polarised along [111] and a field along [111]. The clamped permittivity along that field is 21.0.", "Of that coefficient, taken as positive, the electrons give +10.2 pm/V and the ions −1.77. The ions' largest part comes from the vibration at 211 cm⁻¹ (−1.92 pm/V, with its kinetic energy 68% on Rh, 21% on As and 11% on Hf).", "The electrons' refractive index n at low frequency is 3.989. A field E changes the refractive index n by −n³rE/2.", "The product n³r reaches 537 pm/V, for about the same light and field as r.", "The ratio of n³r to the clamped permittivity along the field reaches 25.5 pm/V, for about the same light and field as r.", "The remaining notes are on the crystal's structure and ground state.", "At its size, the gap in r²SCAN is typically 20 to 40% too narrow, by our tests, and can be under half the real one."]}, "run_times": {"this_property": ["r²SCAN DFPT Raman tensors and χ⁽²⁾ with their ground state (3 atoms, 6×6×6 k-mesh, 13×13×13 k-mesh for the density and further k-points of its own for the field's response): 1.9 min on 16 vCPUs (Intel Xeon).", "r²SCAN DFPT Γ-point phonons, permittivity and Born charges with their ground state (3 atoms, 9×9×9 k-mesh, 12×12×12 k-mesh for the density and further k-points of its own for the field's response): 45 s on 4 vCPUs (Intel Xeon).", "Together these used 33 vCPU-minutes."]}}